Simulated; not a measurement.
{"formula": "LaZnAsSe", "space_group": "R-3m", "property": "one free layer's structure and bands, and the energy to peel it off the crystal", "method": {"name": "r²SCAN+rVV10, with HSE06 for the gap that is marked so", "program": "dft", "known_error": "In our tests its exfoliation energies lay within the wide scatter of measurements for three crystals and 35% under the one measurement for a fourth, the gaps of 11 monolayers were on average a fifth narrower than tunnelling spectra give on a substrate (which itself narrows them), and the ionisation energies of three dichalcogenides were within 0.15 eV of the usual values on a substrate, so that with the narrow gaps their affinities came out 0.4 to 0.6 eV too large, while wide-gap BN's ionisation energy was 1.5 eV too small. Those tests were all without HSE06."}, "notes": ["The layer's values leave out spin–orbit coupling.", "The shortest contact between the crystal's layers is Se–Se.", "The layer was relaxed with about 14 Å of vacuum between its images, keeping its symmetry, and wasn't tested for distortions or unstable vibrations. Its cell is converged to about 0.3% by its stress, with any steps made between relaxations in fixed cells.", "The space group and the ground state are the bulk crystal's, as are the sizes of the errors in the later notes, though their warnings about the method hold for the layer too."], "caution": "Some of these results are doubtful; see the notes after them.", "structure": {"free_layer": {"layer_group_in_its_standard_setting": "p-3m1", "cell": {"a": 4.298, "b": 4.298, "gamma": 120.0}, "columns": ["element", "x", "y", "height_Å"], "atoms": [["La", 0.0, 0.0, -3.684], ["La", 0.0, 0.0, 3.684], ["Zn", 0.3333, 0.6667, -0.934], ["Zn", 0.6667, 0.3333, 0.934], ["As", 0.6667, 0.3333, -1.628], ["As", 0.3333, 0.6667, 1.628], ["Se", 0.3333, 0.6667, -5.108], ["Se", 0.6667, 0.3333, 5.108]], "relaxed_in": "r²SCAN+rVV10"}, "bulk_crystal": {"cell": {"a": 4.312, "c": 39.488}, "sites": [["La", "6c", 0, 0, 0.093], ["Zn", "6c", 0, 0, 0.3096], ["As", "6c", 0, 0, 0.3745], ["Se", "6c", 0, 0, 0.2048]], "relaxed_in": "r²SCAN+rVV10", "starting_structure": "a calculated one from the Alexandria database"}}, "values": {"exfoliation_energy_meV_per_Å2": 16.2, "exfoliation_energy_meV_per_atom": 33, "layer_band_gap_eV": 0.62, "layer_gap_is_direct": true, "layer_valence_top_at": "Γ", "layer_conduction_bottom_at": "Γ", "layer_band_gap_hse06_eV": 1.02, "layer_ionisation_energy_eV": 6.49, "layer_electron_affinity_eV": 5.87, "layer_magnetic_order": "none", "layer_thickness_between_outermost_nuclei_Å": 10.22, "layer_strain_when_freed_percent": -0.3, "layer_spacing_in_the_crystal_Å": 13.16, "shortest_contact_between_layers_Å": 3.91}, "ground_state": {"method": "r²SCAN+rVV10", "program": "dft", "energy_above_hull_meV_per_atom": 128, "magnetic_order": "none"}, "notes_on_the_results": {"notes": ["Where the edges lie is less sure than the gap, since other valleys may come close.", "In HSE06, by the DFT code, at the same positions and without spin–orbit coupling, the layer's gap is 1.02 eV, direct or nearly so. The crystal's gap in HSE06 is 0.89 eV.", "The remaining notes are on the crystal's structure and ground state.", "In r²SCAN+rVV10, a gap as narrow as this crystal's is often half the real one, or less."]}, "run_times": {"this_property": ["r²SCAN+rVV10 single point, 6 runs (8 atoms): from 8 s (49 k-points, cell with vacuum) to 18 s (147 k-points) on 4 vCPUs (AMD EPYC), summing to 71 s.", "r²SCAN+rVV10 single point (8 atoms, 147 k-points): 8 s on 16 vCPUs (AMD EPYC).", "r²SCAN+rVV10 relaxation in a fixed cell, 3 runs (8 atoms, 49 k-points, cell with vacuum): from 15 s to 16 s (both of those: 4 steps) on 4 vCPUs (AMD EPYC), summing to 47 s.", "r²SCAN+rVV10 single point with band energies (8 atoms, 49 k-points, bands at 71 k-points, cell with vacuum): 9 s on 16 vCPUs (AMD EPYC).", "r²SCAN+rVV10 single point with band energies (8 atoms, 49 k-points, bands at 8 k-points, cell with vacuum): 15 s on 4 vCPUs (Intel Xeon).", "HSE06 single point (8 atoms, 98 k-points, cell with vacuum): 30 s on 16 vCPUs (AMD EPYC).", "HSE06 single point with band energies (8 atoms, 100 k-points, bands at 2 k-points): 32 s on 16 vCPUs (AMD EPYC).", "Together these used 30 vCPU-minutes."]}}